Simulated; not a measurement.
{"formula": "K2Co(HPO3)2·2H2O", "space_group": "C2/m", "property": "magnetic ground state among collinear orders", "method": {"name": "r²SCAN+U (U = 2.3 eV on Co)", "program": "dft", "known_error": "On oxides and halides with a U in our tests, it told rightly whether a magnet has a net moment or is an antiferromagnet in 158 of 184, missed measured ordered moments by 0.3 μB on average, and gave an order to 10 of 11 that really have none. Its competing phases and elements may have used one too. Put on one zero, their energies agreed within 0.13 meV per atom in nine of ten, but about one magnetic run in fifty ended in another state."}, "notes": ["The moments are spins alone, and a site's is that within a sphere whose radius is about 0.4 of its atom's shortest bond.", "In our tests on oxides, the gap in r²SCAN with a U missed measured ones by 0.5 eV on average, and was about as often too wide as too narrow."], "caution": "Some of these results are doubtful; see the notes after them.", "values": {"magnetic_order": "antiferromagnetic", "kind_of_order_is_decided_in_this_method": true, "net_moment_μB_per_formula_unit": 0.0, "site_moments_μB": {"Co": [2.64, -2.64]}, "list_of_orders": [{"order": "the ground state's order (spins opposed in all of the Co–Co pairs at 5.32 Å, half at 6.83 Å and all at 7.32 Å)", "energy_meV_per_magnetic_atom": -1.3}, {"order": "spins opposed in all of the Co–Co pairs at 5.32 Å, half at 6.83 Å and none at 7.32 Å", "energy_meV_per_magnetic_atom": -1.0}, {"order": "spins opposed in none of the Co–Co pairs at 5.32 Å, none at 6.83 Å and all at 7.32 Å", "energy_meV_per_magnetic_atom": -0.3}, {"order": "spins opposed in none of the Co–Co pairs at 5.32 Å, all at 6.83 Å and all at 7.32 Å", "energy_meV_per_magnetic_atom": -0.3}, {"order": "parallel spins", "energy_meV_per_magnetic_atom": 0}]}, "structure": {"cell": {"a": 12.585, "b": 5.318, "c": 7.32, "beta": 115.88}, "sites": [["K", "4i", 0.3373, 0, 0.2134], ["Co", "2a", 0, 0, 0], ["H", "4i", 0.2301, 0, 0.6134], ["H", "8j", 0.0316, 0.1485, 0.3513], ["P", "4i", 0.3505, 0, 0.757], ["O", "4i", 0.0151, 0, 0.7157], ["O", "4i", 0.4223, 0, 0.6343], ["O", "8j", 0.1349, 0.2636, 0.1159]], "relaxed_in": "r²SCAN+U (U = 2.3 eV on Co)", "starting_structure": "a measured one from the Crystallography Open Database"}, "ground_state": {"method": "r²SCAN+U", "program": "dft", "energy_above_hull_meV_per_atom": 45}, "notes_on_the_results": {"notes": ["By their coarse meshes of k-points, the list's energies can be several meV off.", "The lowest calculated mixture of competing phases rests on the fitted energy of Co, with which that metal's compounds are usually off by 0.1 eV for each of its atoms, and seldom by over 0.3. Alloys and other metal-rich compounds of Co are left out in r²SCAN+U, and one of them might lower the mixture.", "Spins are opposed in all of the Co–Co pairs at 5.32 Å and in half at 6.83 Å. The spins form alternating (1 1 −1) layers, 4.3 Å apart.", "This is the lowest state found from seven collinear starts. The list's distances and energies, per Co, are from rougher runs with fewer k-points, on the structure relaxed from parallel spins. With the full k-points, and relaxed only where that promised a gain, this state lies 1.3 meV per Co below parallel spins. Relaxing this order promised next to no gain, so its structure is the one to which the parallel start relaxed. The list leaves out further states, from 0.0 up.", "The electrons with a U may settle in several states, and this is the lowest that a search found in this cell."]}}